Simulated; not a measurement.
{"material": "amorphous Ga₀.₆Ge₀.₄O₁.₇ on GaN", "family": "amorphous insulators on GaN and silicon carbide", "design": {"channel": "GaN", "host": "Ga", "guest": "Ge", "share": 0.4, "nitrogen": 0}, "what": "one periodic stack of amorphous Ga₀.₆Ge₀.₄O₁.₇ and GaN(0001), with two interfaces", "formula": "Ga148Ge19H18N120O89", "method": "Quenched from the melt with the learned potential PET-MAD, and partly relaxed in r²SCAN with the channel's inner planes held. The barriers use this stack's line-up, HSE06 edges for the channel, and dielectric-dependent PBE0 edges for the vibrating glass. The channel is two mirrored halves, whose backs are capped with hydrogen and face each other across a gap.", "check_against_measurements": {"summary": "Barriers for holes were compared with 18 photoemission values from three groups, mostly of simple oxides on GaN. A change of insulator within one group's values was 0.63 eV off, against 1.03 eV for predicting no change, but among the metal oxides alone it was hardly better than predicting no change. Barriers for electrons failed the same check (1.6 eV off, no better than no change), and oxynitrides, the interface's own dipole and the other properties are unchecked.", "properties": {"barrier for holes": {"bar": "missed, with an error in a change of 0.63 eV, where 0.5 was allowed and predicting no change gives 1.03", "least_change_taken_as_resolved": "0.65 eV"}}, "failed": {"barrier for electrons": "an error in a change of 1.63 eV, against a bar of 0.50 and 1.60 for predicting no change"}}, "known_limit": "Against 12 measured cases on GaN and SiC, ten of this method's conduction edges were within about 0.8 eV, as often high as low. MgO's was about 3 eV too low, and that of an oxide of Al and Ti 1.5 eV too high. So a change in the barrier for electrons between insulators was no better than predicting none.", "caveats": ["By our own rule, a cell is partly crystallised if its cations' strongest Bragg peak is over half a perfect crystal's. Glassy ones have 0.15 to 0.4 of it, and some lie between.", "The hybrid's gaps of these glasses can miss those of real films by about 2 eV either way. Silica's is 9.9 eV against a measured 8.9 (Afanas'ev and Stesmans, 2000), and MgO's barriers on GaN are 2.3 eV for holes and 0.1 for electrons, against a measured 1.2 and 2.8 (Supardan and colleagues, 2019)."], "against_photoemission": "This very pair wasn't compared. In the check's Ga₂O₃ on GaN, the insulator's conduction edge over the channel's valence edge is 0.38 eV below one group's measured value, and the barrier for holes is within 0.1 eV of one group's measured value. This design may miss by another amount.", "quench_ps": 14.4, "partly_crystallised": false, "strongest_bragg_peak_of_the_cations": 0.185, "barriers_ev": {"electrons": 0.522, "holes": 2.002}, "r2scan_gap_at_one_k_point_ev": 2.417, "largest_force_left_ev_angstrom": 0.042, "structure_from_learned_potential": {"lattice_angstrom": [[9.567, 5.524, 0.0], [-9.567, 5.524, 0.0], [0.0, 0.0, 48.524]], "sites_fractional": [["Ga", 0.9956, 0.4931, 0.5774], ["Ga", 0.1626, 0.8322, 0.582], ["Ga", 0.9989, 0.9988, 0.5786], ["Ga", 0.1617, 0.3308, 0.5769], ["Ga", 0.3344, 0.6655, 0.5775], ["Ga", 0.335, 0.1713, 0.5799], ["Ga", 0.5018, 0.4989, 0.5765], ["Ga", 0.6657, 0.8314, 0.5763], ["Ga", 0.5028, 0.9996, 0.5774], ["Ga", 0.6652, 0.3255, 0.5774], ["Ga", 0.8307, 0.6607, 0.5767], ["Ga", 0.8344, 0.1643, 0.5773], ["N", 0.1649, 0.6662, 0.5669], ["N", 0.3314, 0.9997, 0.5674], ["N", 0.1689, 0.1674, 0.5652], ["N", 0.3325, 0.4976, 0.5649], ["N", 0.498, 0.8312, 0.5641], ["N", 0.5, 0.3309, 0.5648], ["N", 0.6665, 0.6654, 0.5636], ["N", 0.833, 0.9975, 0.5645], ["N", 0.6676, 0.1621, 0.5637], ["N", 0.8306, 0.4949, 0.564], ["N", 0.9993, 0.8301, 0.5656], ["N", 0.9975, 0.3299, 0.5633], ["Ga", 0.1662, 0.6673, 0.5256], ["Ga", 0.3324, 0.9998, 0.526], ["Ga", 0.1674, 0.1668, 0.525], ["Ga", 0.3331, 0.4997, 0.5246], ["Ga", 0.4998, 0.8332, 0.5243], ["Ga", 0.4998, 0.3324, 0.5247], ["Ga", 0.6669, 0.6666, 0.5241], ["Ga", 0.8338, 0.0, 0.5246], ["Ga", 0.6671, 0.1662, 0.5242], ["Ga", 0.8328, 0.4991, 0.5244], ["Ga", 0.0005, 0.8331, 0.5253], ["Ga", 0.9994, 0.3329, 0.524], ["N", 0.0, 0.5, 0.5115], ["N", 0.1667, 0.8333, 0.5115], ["N", 0.0, 0.0, 0.5115], ["N", 0.1667, 0.3333, 0.5115], ["N", 0.3333, 0.6667, 0.5115], ["N", 0.3333, 0.1667, 0.5115], ["N", 0.5, 0.5, 0.5115], ["N", 0.6667, 0.8333, 0.5115], ["N", 0.5, 0.0, 0.5115], ["N", 0.6667, 0.3333, 0.5115], ["N", 0.8333, 0.6667, 0.5115], ["N", 0.8333, 0.1667, 0.5115], ["Ga", 0.0, 0.5, 0.4712], ["Ga", 0.1667, 0.8333, 0.4712], ["Ga", 0.0, 0.0, 0.4712], ["Ga", 0.1667, 0.3333, 0.4712], ["Ga", 0.3333, 0.6667, 0.4712], ["Ga", 0.3333, 0.1667, 0.4712], ["Ga", 0.5, 0.5, 0.4712], ["Ga", 0.6667, 0.8333, 0.4712], ["Ga", 0.5, 0.0, 0.4712], ["Ga", 0.6667, 0.3333, 0.4712], ["Ga", 0.8333, 0.6667, 0.4712], ["Ga", 0.8333, 0.1667, 0.4712], ["N", 0.1667, 0.6667, 0.458], ["N", 0.3333, 1.0, 0.458], ["N", 0.1667, 0.1667, 0.458], ["N", 0.3333, 0.5, 0.458], ["N", 0.5, 0.8333, 0.458], ["N", 0.5, 0.3333, 0.458], ["N", 0.6667, 0.6667, 0.458], ["N", 0.8333, 1.0, 0.458], ["N", 0.6667, 0.1667, 0.458], ["N", 0.8333, 0.5, 0.458], ["N", 0.0, 0.8333, 0.458], ["N", 1.0, 0.3333, 0.458], ["Ga", 0.1667, 0.6667, 0.4176], ["Ga", 0.3333, 1.0, 0.4176], ["Ga", 0.1667, 0.1667, 0.4176], ["Ga", 0.3333, 0.5, 0.4176], ["Ga", 0.5, 0.8333, 0.4176], ["Ga", 0.5, 0.3333, 0.4176], ["Ga", 0.6667, 0.6667, 0.4176], ["Ga", 0.8333, 1.0, 0.4176], ["Ga", 0.6667, 0.1667, 0.4176], ["Ga", 0.8333, 0.5, 0.4176], ["Ga", 0.0, 0.8333, 0.4176], ["Ga", 1.0, 0.3333, 0.4176], ["N", 0.0, 0.5, 0.4045], ["N", 0.1667, 0.8333, 0.4045], ["N", 0.0, 0.0, 0.4045], ["N", 0.1667, 0.3333, 0.4045], ["N", 0.3333, 0.6667, 0.4045], ["N", 0.3333, 0.1667, 0.4045], ["N", 0.5, 0.5, 0.4045], ["N", 0.6667, 0.8333, 0.4045], ["N", 0.5, 0.0, 0.4045], ["N", 0.6667, 0.3333, 0.4045], ["N", 0.8333, 0.6667, 0.4045], ["N", 0.8333, 0.1667, 0.4045], ["Ga", 0.0, 0.5, 0.3641], ["Ga", 0.1667, 0.8333, 0.3641], ["Ga", 0.0, 0.0, 0.3641], ["Ga", 0.1667, 0.3333, 0.3641], ["Ga", 0.3333, 0.6667, 0.3641], ["Ga", 0.3333, 0.1667, 0.3641], ["Ga", 0.5, 0.5, 0.3641], ["Ga", 0.6667, 0.8333, 0.3641], ["Ga", 0.5, 0.0, 0.3641], ["Ga", 0.6667, 0.3333, 0.3641], ["Ga", 0.8333, 0.6667, 0.3641], ["Ga", 0.8333, 0.1667, 0.3641], ["N", 0.1667, 0.6667, 0.3509], ["N", 0.3333, 1.0, 0.3509], ["N", 0.1667, 0.1667, 0.3509], ["N", 0.3333, 0.5, 0.3509], ["N", 0.5, 0.8333, 0.3509], ["N", 0.5, 0.3333, 0.3509], ["N", 0.6667, 0.6667, 0.3509], ["N", 0.8333, 1.0, 0.3509], ["N", 0.6667, 0.1667, 0.3509], ["N", 0.8333, 0.5, 0.3509], ["N", 0.0, 0.8333, 0.3509], ["N", 1.0, 0.3333, 0.3509], ["H", 0.3333, 1.0, 0.3299], ["H", 0.1667, 0.1667, 0.3299], ["H", 0.3333, 0.5, 0.3299], ["H", 0.5, 0.8333, 0.3299], ["H", 0.6667, 0.6667, 0.3299], ["H", 0.6667, 0.1667, 0.3299], ["H", 0.8333, 0.5, 0.3299], ["H", 0.0, 0.8333, 0.3299], ["H", 1.0, 0.3333, 0.3299], ["Ga", 0.9993, 0.4977, 0.0027], ["Ga", 0.1697, 0.8345, 0.0007], ["Ga", 0.9979, 0.9948, 0.9983], ["Ga", 0.1645, 0.3318, 0.9993], ["Ga", 0.3307, 0.6643, 0.0011], ["Ga", 0.3334, 0.1667, 0.9998], ["Ga", 0.4994, 0.5016, 0.9989], ["Ga", 0.6648, 0.8351, 0.0001], ["Ga", 0.5004, 0.0018, 0.0017], ["Ga", 0.6658, 0.3333, 0.0003], ["Ga", 0.8351, 0.667, 0.0011], ["Ga", 0.832, 0.1659, 0.9985], ["N", 0.1664, 0.6656, 0.0137], ["N", 0.3348, 0.0014, 0.0145], ["N", 0.1634, 0.1631, 0.012], ["N", 0.3331, 0.4989, 0.0136], ["N", 0.4974, 0.8323, 0.0136], ["N", 0.4997, 0.3364, 0.0126], ["N", 0.6687, 0.6694, 0.0125], ["N", 0.8329, 0.9984, 0.0125], ["N", 0.6665, 0.1677, 0.0136], ["N", 0.8332, 0.5009, 0.0141], ["N", 0.0013, 0.8318, 0.0134], ["N", 0.9964, 0.3297, 0.0137], ["Ga", 0.1671, 0.667, 0.0539], ["Ga", 0.3337, 0.0006, 0.0539], ["Ga", 0.166, 0.166, 0.0526], ["Ga", 0.3333, 0.4993, 0.0533], ["Ga", 0.4997, 0.8332, 0.0538], ["Ga", 0.4999, 0.3339, 0.053], ["Ga", 0.6667, 0.667, 0.0532], ["Ga", 0.8337, 0.0001, 0.0528], ["Ga", 0.6674, 0.1672, 0.0534], ["Ga", 0.8331, 0.5001, 0.0539], ["Ga", 0.0004, 0.8337, 0.0534], ["Ga", 0.9994, 0.3319, 0.0535], ["N", 0.0, 0.5, 0.0667], ["N", 0.1667, 0.8333, 0.0667], ["N", 0.0, 0.0, 0.0667], ["N", 0.1667, 0.3333, 0.0667], ["N", 0.3333, 0.6667, 0.0667], ["N", 0.3333, 0.1667, 0.0667], ["N", 0.5, 0.5, 0.0667], ["N", 0.6667, 0.8333, 0.0667], ["N", 0.5, 0.0, 0.0667], ["N", 0.6667, 0.3333, 0.0667], ["N", 0.8333, 0.6667, 0.0667], ["N", 0.8333, 0.1667, 0.0667], ["Ga", 0.0, 0.5, 0.107], ["Ga", 0.1667, 0.8333, 0.107], ["Ga", 0.0, 0.0, 0.107], ["Ga", 0.1667, 0.3333, 0.107], ["Ga", 0.3333, 0.6667, 0.107], ["Ga", 0.3333, 0.1667, 0.107], ["Ga", 0.5, 0.5, 0.107], ["Ga", 0.6667, 0.8333, 0.107], ["Ga", 0.5, 0.0, 0.107], ["Ga", 0.6667, 0.3333, 0.107], ["Ga", 0.8333, 0.6667, 0.107], ["Ga", 0.8333, 0.1667, 0.107], ["N", 0.1667, 0.6667, 0.1202], ["N", 0.3333, 1.0, 0.1202], ["N", 0.1667, 0.1667, 0.1202], ["N", 0.3333, 0.5, 0.1202], ["N", 0.5, 0.8333, 0.1202], ["N", 0.5, 0.3333, 0.1202], ["N", 0.6667, 0.6667, 0.1202], ["N", 0.8333, 1.0, 0.1202], ["N", 0.6667, 0.1667, 0.1202], ["N", 0.8333, 0.5, 0.1202], ["N", 0.0, 0.8333, 0.1202], ["N", 1.0, 0.3333, 0.1202], ["Ga", 0.1667, 0.6667, 0.1606], ["Ga", 0.3333, 1.0, 0.1606], ["Ga", 0.1667, 0.1667, 0.1606], ["Ga", 0.3333, 0.5, 0.1606], ["Ga", 0.5, 0.8333, 0.1606], ["Ga", 0.5, 0.3333, 0.1606], ["Ga", 0.6667, 0.6667, 0.1606], ["Ga", 0.8333, 1.0, 0.1606], ["Ga", 0.6667, 0.1667, 0.1606], ["Ga", 0.8333, 0.5, 0.1606], ["Ga", 0.0, 0.8333, 0.1606], ["Ga", 1.0, 0.3333, 0.1606], ["N", 0.0, 0.5, 0.1738], ["N", 0.1667, 0.8333, 0.1738], ["N", 0.0, 0.0, 0.1738], ["N", 0.1667, 0.3333, 0.1738], ["N", 0.3333, 0.6667, 0.1738], ["N", 0.3333, 0.1667, 0.1738], ["N", 0.5, 0.5, 0.1738], ["N", 0.6667, 0.8333, 0.1738], ["N", 0.5, 0.0, 0.1738], ["N", 0.6667, 0.3333, 0.1738], ["N", 0.8333, 0.6667, 0.1738], ["N", 0.8333, 0.1667, 0.1738], ["Ga", 0.0, 0.5, 0.2141], ["Ga", 0.1667, 0.8333, 0.2141], ["Ga", 0.0, 0.0, 0.2141], ["Ga", 0.1667, 0.3333, 0.2141], ["Ga", 0.3333, 0.6667, 0.2141], ["Ga", 0.3333, 0.1667, 0.2141], ["Ga", 0.5, 0.5, 0.2141], ["Ga", 0.6667, 0.8333, 0.2141], ["Ga", 0.5, 0.0, 0.2141], ["Ga", 0.6667, 0.3333, 0.2141], ["Ga", 0.8333, 0.6667, 0.2141], ["Ga", 0.8333, 0.1667, 0.2141], ["N", 0.1667, 0.6667, 0.2273], ["N", 0.3333, 1.0, 0.2273], ["N", 0.1667, 0.1667, 0.2273], ["N", 0.3333, 0.5, 0.2273], ["N", 0.5, 0.8333, 0.2273], ["N", 0.5, 0.3333, 0.2273], ["N", 0.6667, 0.6667, 0.2273], ["N", 0.8333, 1.0, 0.2273], ["N", 0.6667, 0.1667, 0.2273], ["N", 0.8333, 0.5, 0.2273], ["N", 0.0, 0.8333, 0.2273], ["N", 1.0, 0.3333, 0.2273], ["H", 0.3333, 1.0, 0.2483], ["H", 0.1667, 0.1667, 0.2483], ["H", 0.3333, 0.5, 0.2483], ["H", 0.5, 0.8333, 0.2483], ["H", 0.6667, 0.6667, 0.2483], ["H", 0.6667, 0.1667, 0.2483], ["H", 0.8333, 0.5, 0.2483], ["H", 0.0, 0.8333, 0.2483], ["H", 1.0, 0.3333, 0.2483], ["Ge", 0.3405, 0.0036, 0.9502], ["Ga", 0.7714, 0.4993, 0.6882], ["O", 0.291, 0.2208, 0.6934], ["O", 0.3345, 0.4824, 0.7539], ["O", 0.141, 0.976, 0.7796], ["O", 0.648, 0.9701, 0.6593], ["Ga", 0.7966, 0.4529, 0.6329], ["Ga", 0.0388, 0.7771, 0.6544], ["O", 0.2052, 0.806, 0.8204], ["O", 0.2536, 0.7573, 0.8793], ["O", 0.0523, 0.6873, 0.7698], ["O", 0.624, 0.4695, 0.8264], ["O", 0.774, 0.1569, 0.723], ["O", 0.4107, 0.7638, 0.6679], ["Ga", 0.3113, 0.888, 0.8495], ["O", 0.3246, 0.6478, 0.9616], ["Ga", 0.4684, 0.3612, 0.6406], ["Ge", 0.1085, 0.0585, 0.8667], ["O", 0.8519, 0.6547, 0.9611], ["O", 0.8443, 0.5422, 0.8625], ["O", 0.1169, 0.4697, 0.6558], ["Ga", 0.2907, 0.6135, 0.8877], ["Ga", 0.3398, 0.8857, 0.6845], ["O", 0.6135, 0.6758, 0.6645], ["O", 0.1988, 0.8511, 0.9637], ["O", 0.9295, 0.4672, 0.7033], ["O", 0.2177, 0.6547, 0.7259], ["O", 0.4796, 0.6652, 0.9114], ["O", 0.8098, 0.1447, 0.9618], ["O", 0.325, 0.3937, 0.8083], ["O", 0.0961, 0.2197, 0.7729], ["O", 0.7723, 0.8018, 0.9207], ["O", 0.4954, 0.9857, 0.8524], ["O", 0.346, 0.1702, 0.7445], ["Ga", 0.8093, 0.9599, 0.8925], ["O", 0.6542, 0.2558, 0.882], ["Ga", 0.5154, 0.8362, 0.6337], ["O", 0.1383, 0.9804, 0.6642], ["O", 0.7905, 0.6496, 0.7074], ["O", 0.2376, 0.9237, 0.7155], ["Ga", 0.002, 0.0244, 0.6501], ["O", 0.8776, 0.3837, 0.7588], ["Ga", 0.6381, 0.6586, 0.8967], ["O", 0.5138, 0.5046, 0.6147], ["Ge", 0.3245, 0.5721, 0.7254], ["O", 0.6167, 0.8322, 0.9615], ["O", 0.8755, 0.9327, 0.7716], ["O", 0.1404, 0.3599, 0.6138], ["Ga", 0.278, 0.5091, 0.6351], ["O", 0.4984, 0.0047, 0.9624], ["O", 0.8582, 0.4754, 0.9147], ["O", 0.0114, 0.7755, 0.9158], ["O", 0.6525, 0.8084, 0.6141], ["O", 0.3598, 0.6728, 0.6159], ["Ge", 0.0461, 0.0486, 0.7634], ["O", 0.4881, 0.6783, 0.713], ["O", 0.5558, 0.1566, 0.7582], ["Ga", 0.6748, 0.6674, 0.6298], ["Ga", 0.2414, 0.3732, 0.8452], ["Ga", 0.0755, 0.8125, 0.8006], ["O", 0.3394, 0.9068, 0.7687], ["O", 0.4152, 0.0374, 0.662], ["Ga", 0.55, 0.3134, 0.7436], ["O", 0.1557, 0.3428, 0.9627], ["O", 0.3394, 0.5426, 0.8599], ["Ge", 0.824, 0.3289, 0.7253], ["Ge", 0.9953, 0.5098, 0.7807], ["O", 0.6161, 0.4882, 0.8974], ["Ga", 0.2824, 0.0255, 0.6387], ["Ga", 0.6053, 0.0381, 0.7399], ["Ge", 0.5643, 0.8412, 0.6906], ["O", 0.3505, 0.1544, 0.9628], ["O", 0.678, 0.8184, 0.8123], ["Ga", 0.6323, 0.0856, 0.8761], ["O", 0.5653, 0.4356, 0.7681], ["Ge", 0.8447, 0.4912, 0.9492], ["O", 0.3544, 0.1937, 0.6195], ["Ga", 0.4861, 0.3683, 0.8013], ["Ge", 0.7324, 0.4308, 0.8885], ["Ge", 0.9182, 0.8144, 0.9389], ["Ge", 0.4835, 0.6656, 0.948], ["Ga", 0.6581, 0.0112, 0.9455], ["O", 0.5317, 0.9936, 0.6148], ["O", 0.6364, 0.4232, 0.6588], ["O", 0.657, 0.2936, 0.6147], ["O", 0.8473, 0.1648, 0.6156], ["Ge", 0.2292, 0.08, 0.7153], ["O", 0.4026, 0.1743, 0.8029], ["O", 0.2439, 0.2218, 0.8596], ["O", 0.9691, 0.9505, 0.9614], ["O", 0.8977, 0.4799, 0.8104], ["Ge", 0.9135, 0.1427, 0.8348], ["O", 0.5155, 0.5409, 0.9617], ["Ga", 0.1964, 0.3077, 0.6805], ["O", 0.9999, 0.0356, 0.8945], ["O", 0.1417, 0.4948, 0.7872], ["Ge", 0.2189, 0.3926, 0.7807], ["O", 0.0559, 0.306, 0.8358], ["O", 0.7337, 0.8845, 0.703], ["O", 0.0007, 0.5053, 0.9637], ["O", 0.1916, 0.4414, 0.7037], ["O", 0.8007, 0.0871, 0.8635], ["O", 0.1596, 0.7381, 0.6764], ["O", 0.064, 0.0387, 0.7276], ["O", 0.611, 0.9205, 0.7644], ["Ge", 0.7593, 0.758, 0.6871], ["O", 0.6722, 0.9987, 0.9078], ["Ge", 0.3762, 0.0766, 0.7737], ["Ga", 0.1787, 0.8463, 0.9], ["O", 0.1653, 0.8488, 0.6208], ["Ga", 0.8064, 0.8212, 0.8347], ["O", 0.7303, 0.7939, 0.8694], ["O", 0.8848, 0.8326, 0.6596], ["O", 0.4935, 0.9311, 0.7104], ["O", 0.8941, 0.728, 0.819], ["O", 0.9061, 0.5883, 0.6595], ["Ga", 0.1474, 0.4813, 0.9464], ["Ga", 0.6794, 0.1321, 0.6379], ["Ga", 0.1065, 0.5575, 0.6881], ["O", 0.8024, 0.6254, 0.6142], ["O", 0.0283, 0.0146, 0.6145], ["O", 0.1723, 0.941, 0.8672], ["O", 0.8206, 0.296, 0.6554], ["O", 0.9716, 0.0087, 0.8379], ["O", 0.9554, 0.4564, 0.6142], ["O", 0.3413, 0.4123, 0.6559], ["O", 0.3389, 0.9851, 0.9152], ["Ga", 0.207, 0.7931, 0.7447], ["O", 0.6765, 0.3522, 0.7158], ["O", 0.8202, 0.1122, 0.8042], ["Ge", 0.9762, 0.3219, 0.6354], ["Ge", 0.7379, 0.9467, 0.7873], ["Ge", 0.8024, 0.541, 0.8281], ["O", 0.029, 0.1968, 0.6615], ["O", 0.694, 0.3595, 0.9632], ["O", 0.1539, 0.5134, 0.9112]]}, "structure_after_r2scan": {"lattice_angstrom": [[9.567, 5.524, 0.0], [-9.567, 5.524, 0.0], [0.0, 0.0, 48.524]], "sites_fractional": [["Ga", 0.9966, 0.4951, 0.5772], ["Ga", 0.1642, 0.8344, 0.5819], ["Ga", 0.0003, 0.0011, 0.5787], ["Ga", 0.1622, 0.3321, 0.5768], ["Ga", 0.3357, 0.6675, 0.578], ["Ga", 0.336, 0.1731, 0.5796], ["Ga", 0.5024, 0.5003, 0.5765], ["Ga", 0.6664, 0.8333, 0.5765], ["Ga", 0.5036, 0.001, 0.5775], ["Ga", 0.6662, 0.327, 0.5775], ["Ga", 0.8313, 0.6622, 0.5767], ["Ga", 0.8355, 0.166, 0.5775], ["N", 0.1664, 0.6681, 0.5669], ["N", 0.3327, 0.0016, 0.5674], ["N", 0.17, 0.1691, 0.5651], ["N", 0.3334, 0.4995, 0.5651], ["N", 0.4987, 0.8327, 0.5642], ["N", 0.5015, 0.3328, 0.5648], ["N", 0.6671, 0.6671, 0.5638], ["N", 0.8339, 0.9992, 0.5647], ["N", 0.6686, 0.1638, 0.5639], ["N", 0.8313, 0.4964, 0.564], ["N", 0.0001, 0.8319, 0.5659], ["N", 0.9982, 0.3315, 0.5633], ["Ga", 0.1666, 0.6676, 0.5256], ["Ga", 0.3327, 0.0001, 0.5259], ["Ga", 0.1675, 0.1671, 0.5249], ["Ga", 0.3332, 0.5, 0.5247], ["Ga", 0.4998, 0.8334, 0.5244], ["Ga", 0.5, 0.3328, 0.5247], ["Ga", 0.667, 0.6669, 0.5241], ["Ga", 0.8338, 0.0003, 0.5247], ["Ga", 0.6673, 0.1664, 0.5243], ["Ga", 0.8328, 0.4993, 0.5244], ["Ga", 0.0006, 0.8334, 0.5254], ["Ga", 0.9994, 0.3329, 0.524], ["N", 0.0, 0.5, 0.5115], ["N", 0.1667, 0.8333, 0.5115], ["N", 0.0, 0.0, 0.5115], ["N", 0.1667, 0.3333, 0.5115], ["N", 0.3333, 0.6667, 0.5115], ["N", 0.3333, 0.1667, 0.5115], ["N", 0.5, 0.5, 0.5115], ["N", 0.6667, 0.8333, 0.5115], ["N", 0.5, 0.0, 0.5115], ["N", 0.6667, 0.3333, 0.5115], ["N", 0.8333, 0.6667, 0.5115], ["N", 0.8333, 0.1667, 0.5115], ["Ga", 0.0, 0.5, 0.4712], ["Ga", 0.1667, 0.8333, 0.4712], ["Ga", 0.0, 0.0, 0.4712], ["Ga", 0.1667, 0.3333, 0.4712], ["Ga", 0.3333, 0.6667, 0.4712], ["Ga", 0.3333, 0.1667, 0.4712], ["Ga", 0.5, 0.5, 0.4712], ["Ga", 0.6667, 0.8333, 0.4712], ["Ga", 0.5, 0.0, 0.4712], ["Ga", 0.6667, 0.3333, 0.4712], ["Ga", 0.8333, 0.6667, 0.4712], ["Ga", 0.8333, 0.1667, 0.4712], ["N", 0.1667, 0.6667, 0.458], ["N", 0.3333, 1.0, 0.458], ["N", 0.1667, 0.1667, 0.458], ["N", 0.3333, 0.5, 0.458], ["N", 0.5, 0.8333, 0.458], ["N", 0.5, 0.3333, 0.458], ["N", 0.6667, 0.6667, 0.458], ["N", 0.8333, 1.0, 0.458], ["N", 0.6667, 0.1667, 0.458], ["N", 0.8333, 0.5, 0.458], ["N", 0.0, 0.8333, 0.458], ["N", 1.0, 0.3333, 0.458], ["Ga", 0.1667, 0.6667, 0.4176], ["Ga", 0.3333, 1.0, 0.4176], ["Ga", 0.1667, 0.1667, 0.4176], ["Ga", 0.3333, 0.5, 0.4176], ["Ga", 0.5, 0.8333, 0.4176], ["Ga", 0.5, 0.3333, 0.4176], ["Ga", 0.6667, 0.6667, 0.4176], ["Ga", 0.8333, 1.0, 0.4176], ["Ga", 0.6667, 0.1667, 0.4176], ["Ga", 0.8333, 0.5, 0.4176], ["Ga", 0.0, 0.8333, 0.4176], ["Ga", 1.0, 0.3333, 0.4176], ["N", 0.0, 0.5, 0.4045], ["N", 0.1667, 0.8333, 0.4045], ["N", 0.0, 0.0, 0.4045], ["N", 0.1667, 0.3333, 0.4045], ["N", 0.3333, 0.6667, 0.4045], ["N", 0.3333, 0.1667, 0.4045], ["N", 0.5, 0.5, 0.4045], ["N", 0.6667, 0.8333, 0.4045], ["N", 0.5, 0.0, 0.4045], ["N", 0.6667, 0.3333, 0.4045], ["N", 0.8333, 0.6667, 0.4045], ["N", 0.8333, 0.1667, 0.4045], ["Ga", 0.0, 0.5, 0.3641], ["Ga", 0.1667, 0.8333, 0.3641], ["Ga", 0.0, 0.0, 0.3641], ["Ga", 0.1667, 0.3333, 0.3641], ["Ga", 0.3333, 0.6667, 0.3641], ["Ga", 0.3333, 0.1667, 0.3641], ["Ga", 0.5, 0.5, 0.3641], ["Ga", 0.6667, 0.8333, 0.3641], ["Ga", 0.5, 0.0, 0.3641], ["Ga", 0.6667, 0.3333, 0.3641], ["Ga", 0.8333, 0.6667, 0.3641], ["Ga", 0.8333, 0.1667, 0.3641], ["N", 0.1667, 0.6667, 0.3509], ["N", 0.3333, 1.0, 0.3509], ["N", 0.1667, 0.1667, 0.3509], ["N", 0.3333, 0.5, 0.3509], ["N", 0.5, 0.8333, 0.3509], ["N", 0.5, 0.3333, 0.3509], ["N", 0.6667, 0.6667, 0.3509], ["N", 0.8333, 1.0, 0.3509], ["N", 0.6667, 0.1667, 0.3509], ["N", 0.8333, 0.5, 0.3509], ["N", 0.0, 0.8333, 0.3509], ["N", 1.0, 0.3333, 0.3509], ["H", 0.3333, 1.0, 0.3299], ["H", 0.1667, 0.1667, 0.3299], ["H", 0.3333, 0.5, 0.3299], ["H", 0.5, 0.8333, 0.3299], ["H", 0.6667, 0.6667, 0.3299], ["H", 0.6667, 0.1667, 0.3299], ["H", 0.8333, 0.5, 0.3299], ["H", 0.0, 0.8333, 0.3299], ["H", 1.0, 0.3333, 0.3299], ["Ga", 0.9997, 0.4985, 0.0027], ["Ga", 0.17, 0.8354, 0.0007], ["Ga", 0.9984, 0.9956, 0.9984], ["Ga", 0.1645, 0.3322, 0.9994], ["Ga", 0.3311, 0.665, 0.0011], ["Ga", 0.3337, 0.168, 0.0001], ["Ga", 0.4997, 0.5024, 0.9991], ["Ga", 0.6651, 0.8357, 0.0004], ["Ga", 0.5003, 0.0022, 0.0018], ["Ga", 0.666, 0.3338, 0.0003], ["Ga", 0.8354, 0.6678, 0.0012], ["Ga", 0.8325, 0.1666, 0.9987], ["N", 0.1669, 0.6667, 0.0136], ["N", 0.335, 0.0021, 0.0145], ["N", 0.1637, 0.164, 0.0121], ["N", 0.3334, 0.4996, 0.0136], ["N", 0.4977, 0.833, 0.0137], ["N", 0.5005, 0.3374, 0.0127], ["N", 0.6691, 0.6701, 0.0126], ["N", 0.8335, 0.999, 0.0126], ["N", 0.6667, 0.1683, 0.0136], ["N", 0.8337, 0.5017, 0.014], ["N", 0.0018, 0.8325, 0.0134], ["N", 0.9967, 0.3307, 0.0137], ["Ga", 0.1671, 0.6672, 0.0538], ["Ga", 0.3337, 0.0006, 0.054], ["Ga", 0.1659, 0.1661, 0.0527], ["Ga", 0.3333, 0.4994, 0.0534], ["Ga", 0.4996, 0.8333, 0.0538], ["Ga", 0.5, 0.3341, 0.0531], ["Ga", 0.6668, 0.6671, 0.0532], ["Ga", 0.8338, 0.0002, 0.0529], ["Ga", 0.6673, 0.1672, 0.0535], ["Ga", 0.8331, 0.5002, 0.054], ["Ga", 0.0005, 0.8338, 0.0534], ["Ga", 0.9994, 0.332, 0.0535], ["N", 0.0, 0.5, 0.0667], ["N", 0.1667, 0.8333, 0.0667], ["N", 0.0, 0.0, 0.0667], ["N", 0.1667, 0.3333, 0.0667], ["N", 0.3333, 0.6667, 0.0667], ["N", 0.3333, 0.1667, 0.0667], ["N", 0.5, 0.5, 0.0667], ["N", 0.6667, 0.8333, 0.0667], ["N", 0.5, 0.0, 0.0667], ["N", 0.6667, 0.3333, 0.0667], ["N", 0.8333, 0.6667, 0.0667], ["N", 0.8333, 0.1667, 0.0667], ["Ga", 0.0, 0.5, 0.107], ["Ga", 0.1667, 0.8333, 0.107], ["Ga", 0.0, 0.0, 0.107], ["Ga", 0.1667, 0.3333, 0.107], ["Ga", 0.3333, 0.6667, 0.107], ["Ga", 0.3333, 0.1667, 0.107], ["Ga", 0.5, 0.5, 0.107], ["Ga", 0.6667, 0.8333, 0.107], ["Ga", 0.5, 0.0, 0.107], ["Ga", 0.6667, 0.3333, 0.107], ["Ga", 0.8333, 0.6667, 0.107], ["Ga", 0.8333, 0.1667, 0.107], ["N", 0.1667, 0.6667, 0.1202], ["N", 0.3333, 1.0, 0.1202], ["N", 0.1667, 0.1667, 0.1202], ["N", 0.3333, 0.5, 0.1202], ["N", 0.5, 0.8333, 0.1202], ["N", 0.5, 0.3333, 0.1202], ["N", 0.6667, 0.6667, 0.1202], ["N", 0.8333, 1.0, 0.1202], ["N", 0.6667, 0.1667, 0.1202], ["N", 0.8333, 0.5, 0.1202], ["N", 0.0, 0.8333, 0.1202], ["N", 1.0, 0.3333, 0.1202], ["Ga", 0.1667, 0.6667, 0.1606], ["Ga", 0.3333, 1.0, 0.1606], ["Ga", 0.1667, 0.1667, 0.1606], ["Ga", 0.3333, 0.5, 0.1606], ["Ga", 0.5, 0.8333, 0.1606], ["Ga", 0.5, 0.3333, 0.1606], ["Ga", 0.6667, 0.6667, 0.1606], ["Ga", 0.8333, 1.0, 0.1606], ["Ga", 0.6667, 0.1667, 0.1606], ["Ga", 0.8333, 0.5, 0.1606], ["Ga", 0.0, 0.8333, 0.1606], ["Ga", 1.0, 0.3333, 0.1606], ["N", 0.0, 0.5, 0.1738], ["N", 0.1667, 0.8333, 0.1738], ["N", 0.0, 0.0, 0.1738], ["N", 0.1667, 0.3333, 0.1738], ["N", 0.3333, 0.6667, 0.1738], ["N", 0.3333, 0.1667, 0.1738], ["N", 0.5, 0.5, 0.1738], ["N", 0.6667, 0.8333, 0.1738], ["N", 0.5, 0.0, 0.1738], ["N", 0.6667, 0.3333, 0.1738], ["N", 0.8333, 0.6667, 0.1738], ["N", 0.8333, 0.1667, 0.1738], ["Ga", 0.0, 0.5, 0.2141], ["Ga", 0.1667, 0.8333, 0.2141], ["Ga", 0.0, 0.0, 0.2141], ["Ga", 0.1667, 0.3333, 0.2141], ["Ga", 0.3333, 0.6667, 0.2141], ["Ga", 0.3333, 0.1667, 0.2141], ["Ga", 0.5, 0.5, 0.2141], ["Ga", 0.6667, 0.8333, 0.2141], ["Ga", 0.5, 0.0, 0.2141], ["Ga", 0.6667, 0.3333, 0.2141], ["Ga", 0.8333, 0.6667, 0.2141], ["Ga", 0.8333, 0.1667, 0.2141], ["N", 0.1667, 0.6667, 0.2273], ["N", 0.3333, 1.0, 0.2273], ["N", 0.1667, 0.1667, 0.2273], ["N", 0.3333, 0.5, 0.2273], ["N", 0.5, 0.8333, 0.2273], ["N", 0.5, 0.3333, 0.2273], ["N", 0.6667, 0.6667, 0.2273], ["N", 0.8333, 1.0, 0.2273], ["N", 0.6667, 0.1667, 0.2273], ["N", 0.8333, 0.5, 0.2273], ["N", 0.0, 0.8333, 0.2273], ["N", 1.0, 0.3333, 0.2273], ["H", 0.3333, 1.0, 0.2483], ["H", 0.1667, 0.1667, 0.2483], ["H", 0.3333, 0.5, 0.2483], ["H", 0.5, 0.8333, 0.2483], ["H", 0.6667, 0.6667, 0.2483], ["H", 0.6667, 0.1667, 0.2483], ["H", 0.8333, 0.5, 0.2483], ["H", 0.0, 0.8333, 0.2483], ["H", 1.0, 0.3333, 0.2483], ["Ge", 0.3406, 0.0073, 0.9504], ["Ga", 0.7809, 0.5117, 0.688], ["O", 0.2925, 0.2311, 0.6958], ["O", 0.3359, 0.49, 0.754], ["O", 0.1491, 0.9983, 0.7846], ["O", 0.6525, 0.9803, 0.6595], ["Ga", 0.8012, 0.4592, 0.633], ["Ga", 0.0447, 0.7879, 0.6546], ["O", 0.207, 0.8052, 0.8218], ["O", 0.2581, 0.7619, 0.8806], ["O", 0.0662, 0.7086, 0.7709], ["O", 0.6363, 0.4964, 0.8276], ["O", 0.7892, 0.1742, 0.7233], ["O", 0.416, 0.7776, 0.6693], ["Ga", 0.3157, 0.8891, 0.8505], ["O", 0.3247, 0.6485, 0.9616], ["Ga", 0.4737, 0.365, 0.6407], ["Ge", 0.1117, 0.0643, 0.8674], ["O", 0.8526, 0.6566, 0.9611], ["O", 0.8554, 0.5407, 0.8623], ["O", 0.123, 0.4786, 0.6554], ["Ga", 0.2966, 0.6189, 0.8887], ["Ga", 0.3472, 0.902, 0.6855], ["O", 0.616, 0.6804, 0.6646], ["O", 0.1989, 0.8535, 0.9635], ["O", 0.9411, 0.4816, 0.7023], ["O", 0.2302, 0.6733, 0.7282], ["O", 0.4816, 0.6691, 0.9117], ["O", 0.8097, 0.1453, 0.9619], ["O", 0.3347, 0.4092, 0.8093], ["O", 0.0998, 0.2368, 0.7758], ["O", 0.7741, 0.8063, 0.9211], ["O", 0.4995, 0.9902, 0.853], ["O", 0.3643, 0.1906, 0.7469], ["Ga", 0.813, 0.9666, 0.8933], ["O", 0.6535, 0.2599, 0.8818], ["Ga", 0.5186, 0.8423, 0.6344], ["O", 0.143, 0.9893, 0.6636], ["O", 0.7957, 0.6605, 0.7071], ["O", 0.2502, 0.9426, 0.7175], ["Ga", 0.007, 0.0339, 0.6502], ["O", 0.9204, 0.4042, 0.7573], ["Ga", 0.6412, 0.6657, 0.8967], ["O", 0.5137, 0.5071, 0.6148], ["Ge", 0.3335, 0.5895, 0.7263], ["O", 0.6169, 0.8336, 0.9618], ["O", 0.8812, 0.9468, 0.7737], ["O", 0.1423, 0.3638, 0.6137], ["Ga", 0.2824, 0.51, 0.6347], ["O", 0.4974, 0.0057, 0.9624], ["O", 0.8601, 0.4762, 0.9148], ["O", 0.0101, 0.7766, 0.9155], ["O", 0.6536, 0.8121, 0.6144], ["O", 0.3635, 0.6766, 0.6165], ["Ge", 0.0534, 0.0651, 0.7675], ["O", 0.4981, 0.6979, 0.7145], ["O", 0.5775, 0.1786, 0.7596], ["Ga", 0.6748, 0.6703, 0.6299], ["Ga", 0.2467, 0.3806, 0.8462], ["Ga", 0.0865, 0.8303, 0.8026], ["O", 0.3511, 0.929, 0.7714], ["O", 0.421, 0.0501, 0.6623], ["Ga", 0.5698, 0.3359, 0.7452], ["O", 0.1532, 0.3424, 0.9629], ["O", 0.3471, 0.5496, 0.8609], ["Ge", 0.8428, 0.3473, 0.7254], ["Ge", 0.0131, 0.5318, 0.7813], ["O", 0.6246, 0.4977, 0.8966], ["Ga", 0.2871, 0.0319, 0.6385], ["Ga", 0.6218, 0.0575, 0.7402], ["Ge", 0.5718, 0.8578, 0.6914], ["O", 0.3513, 0.1578, 0.9631], ["O", 0.679, 0.8265, 0.813], ["Ga", 0.6365, 0.0913, 0.8766], ["O", 0.5815, 0.4579, 0.7694], ["Ge", 0.8451, 0.493, 0.9493], ["O", 0.3592, 0.199, 0.6192], ["Ga", 0.4995, 0.3927, 0.8025], ["Ge", 0.7372, 0.4355, 0.8882], ["Ge", 0.9199, 0.8169, 0.939], ["Ge", 0.4844, 0.6672, 0.9483], ["Ga", 0.6572, 0.0124, 0.9458], ["O", 0.5335, 0.9974, 0.6149], ["O", 0.6424, 0.4301, 0.6592], ["O", 0.66, 0.2983, 0.615], ["O", 0.8492, 0.1716, 0.6158], ["Ge", 0.2408, 0.0985, 0.7192], ["O", 0.4263, 0.1997, 0.8048], ["O", 0.247, 0.2274, 0.86], ["O", 0.9748, 0.954, 0.9614], ["O", 0.8926, 0.4884, 0.8076], ["Ge", 0.9189, 0.153, 0.8359], ["O", 0.5155, 0.5416, 0.9618], ["Ga", 0.2009, 0.3176, 0.6814], ["O", 0.003, 0.0398, 0.8953], ["O", 0.1585, 0.5188, 0.7905], ["Ge", 0.2269, 0.4103, 0.7822], ["O", 0.062, 0.3164, 0.8368], ["O", 0.7419, 0.8971, 0.7025], ["O", 0.0012, 0.5067, 0.9636], ["O", 0.2055, 0.4631, 0.7031], ["O", 0.8067, 0.0969, 0.8647], ["O", 0.1663, 0.7526, 0.6777], ["O", 0.0762, 0.0538, 0.7319], ["O", 0.6186, 0.9366, 0.765], ["Ge", 0.7626, 0.7674, 0.6867], ["O", 0.6728, 0.0021, 0.9082], ["Ge", 0.4026, 0.1021, 0.7758], ["Ga", 0.1792, 0.8507, 0.9002], ["O", 0.1692, 0.855, 0.6207], ["Ga", 0.8092, 0.8303, 0.8352], ["O", 0.7334, 0.8024, 0.8698], ["O", 0.8885, 0.8415, 0.6594], ["O", 0.5055, 0.952, 0.7111], ["O", 0.905, 0.7425, 0.8209], ["O", 0.9136, 0.599, 0.6591], ["Ga", 0.1474, 0.4815, 0.9464], ["Ga", 0.6821, 0.1403, 0.6377], ["Ga", 0.1178, 0.5713, 0.687], ["O", 0.8009, 0.6267, 0.6141], ["O", 0.0308, 0.0262, 0.6144], ["O", 0.1735, 0.945, 0.8673], ["O", 0.8253, 0.3047, 0.6555], ["O", 0.9748, 0.0179, 0.8386], ["O", 0.9583, 0.4619, 0.6141], ["O", 0.3439, 0.4131, 0.656], ["O", 0.3379, 0.9923, 0.9153], ["Ga", 0.2239, 0.8139, 0.7466], ["O", 0.6938, 0.3713, 0.7173], ["O", 0.8214, 0.1223, 0.806], ["Ge", 0.9799, 0.3291, 0.6354], ["Ge", 0.741, 0.9579, 0.7887], ["Ge", 0.8131, 0.5553, 0.8286], ["O", 0.0342, 0.2057, 0.6622], ["O", 0.6943, 0.3608, 0.9632], ["O", 0.1571, 0.5119, 0.911]]}, "definitions": "The barrier for holes is the channel's valence edge less the insulator's, and that for electrons is the insulator's conduction edge less the channel's. By our own rule, the glass's valence edge passes over one filled level for every 20 anions, which in oxides usually puts it 0.2 to 0.7 eV under the highest, and with nitrogen can put it further. Its conduction edge passes over up to as many empty levels that are spread over fewer than ten atoms.", "run_times": ["r²SCAN and HSE06 on the channel's crystal (4 atoms): 11 s on 16 vCPUs (Intel Xeon).", "melt, quench and vibrations of the glass with PET-MAD, 6 runs (116 atoms): 2,116 to 2,447 s each on 4 vCPUs (AMD EPYC).", "r²SCAN relaxation of the glass in the DFT code, 6 runs (116 atoms): 174 to 456 s each on 16 vCPUs (AMD EPYC, Intel Xeon).", "levels of the glass in the DFT code, once with HSE06 and twice with dielectric-dependent PBE0, 6 runs (116 atoms): 401 to 1,393 s each on 16 vCPUs (AMD EPYC).", "melt and quench of the insulator on the channel with PET-MAD, 10 runs (304 atoms): 1,415 to 4,714 s each on 16 vCPUs (AMD EPYC).", "r²SCAN relaxation of the stack in the DFT code, 10 runs (394 atoms): 307 to 777 s each on 16 vCPUs (AMD EPYC, Intel Xeon)."]}